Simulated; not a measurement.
{"formula": "Rb3Au3As2", "space_group": "R-3m", "property": "refractive index and optical absorption", "method": {"name": "r²SCAN+rVV10 by independent particles, moved to HSE06's gap, without excitons, local fields, phonons or spin–orbit coupling", "program": "dft", "known_error": "In our tests on 54 crystals with direct gaps over 1.2 eV, it missed the refractive index measured below the gap by 3% on average, while Abbe numbers were about a quarter too high, and absorption near the edge was often only half the measured."}, "notes": ["If p, d or f levels of Au form a band edge, spin–orbit coupling mixes them, which can shrink the spread between polarisations.", "The onsets share the error of HSE06's gap. In our tests on 150 semiconductors to which it gave 1 to 4 eV, HSE06 missed the measured gap by 0.3 eV on average, and was up to about 1 eV too narrow in ionic ones.", "Coordinates of k are in the reciprocal axes of the conventional cell.", "The remaining notes are on the crystal's structure and ground state.", "The gap in r²SCAN+rVV10 is typically 20 to 30% too narrow, by our tests.", "With spin–orbit coupling a gap in r²SCAN+rVV10 is usually too narrow, so it needn't be nearer the real one than the gap without."], "caution": "Some of these results are doubtful; see the notes after them.", "values": {"refractive_index_at_long_wavelengths": 2.81, "electronic_permittivity": 7.88, "refractive_index_at_589_nm": 3.53, "refractive_index_at_589_nm_by_polarisation": {"across c": 3.71, "along c": 3.13}, "birefringence_at_long_wavelengths": 0.175, "birefringence_at_589_nm": 0.58, "abbe_number": null, "onset_of_direct_absorption_at_1_per_μm_eV": 1.91, "onset_above_band_gap_eV": 0.21, "onset_of_direct_absorption_at_10_per_μm_eV": 2.39, "direct_absorption_at_589_nm_per_μm": 4.4, "efficiency_of_an_ideal_solar_cell_0.5_μm_thick_by_direct_absorption_percent": 21.3}, "structure": {"cell": {"a": 6.266, "c": 20.596}, "sites": [["Rb", "3a", 0, 0, 0], ["Rb", "6c", 0, 0, 0.4149], ["Au", "9d", 0.5, 0, 0.5], ["As", "6c", 0, 0, 0.2506]], "relaxed_in": "r²SCAN+rVV10", "starting_structure": "a calculated one, made by putting other elements into a structure from the Materials Project or the Crystallography Open Database and relaxing it with the learned potential PET-OMat"}, "ground_state": {"method": "r²SCAN+rVV10", "program": "dft", "energy_above_hull_meV_per_atom": 0, "magnetic_order": "none"}, "notes_on_the_results": {"notes": ["Every transition is moved up by 0.35 eV, which makes the least direct gap 1.89 eV, as in HSE06. The band gap in HSE06 is 1.69 eV, and without phonons nothing is absorbed between the two.", "The transition across r²SCAN+rVV10's least direct gap, at the zone-boundary point k = (0, 0, 1.5), is allowed: its Kane energy 2|p|²/m is 3.26 eV, as a mean over polarisations (4.9 across c and 0.00 along c). That is summed over the 2 transitions within about 0.03 eV of the lowest.", "Some polarisation reaches 1 per μm at 1.90 eV, and at 2.49 eV all of them do, a spread of 0.59 eV. By axis, it is first reached at 1.90 eV across c and 2.49 eV along c.", "Up to 9 eV, the mean ε₂, smoothed by 0.1 eV, has peaks of 12 at 2.9 eV and 11 at 4.1 eV.", "Light of 589 nm lies above the direct gap, so the index there is the real part of a complex one, which we haven't tested and which can change fast with the wavelength. The mean index rises by 0.4982 from 656 to 486 nm, for an Abbe number of 5.1, which doesn't count, since the crystal absorbs at or near those wavelengths.", "Sunlight (AM1.5G) offers 22.7 mA/cm² above the band gap of 1.69 eV, of which a film 500 nm thick on a mirror, with no reflection at its front, absorbs 16.7 by direct transitions. With only the radiative loss of a perfect absorber with that gap, a film's efficiency would be 21.3%.", "Spin–orbit coupling, which is left out, narrows the least direct gap by 0.25 eV, and may move the onsets by as much. The absorption at 589 nm could then be much stronger."]}, "run_times": {"this_property": ["HSE06 single point with band energies (8 atoms, 108 k-points, bands at 3 k-points): 28 s on 16 vCPUs (AMD EPYC).", "r²SCAN+rVV10 single point with independent-particle optics (8 atoms, 108 k-points, 99 bands, k·p interpolation between the k-points): 31 s on 4 vCPUs (AMD EPYC).", "r²SCAN+rVV10 single point with independent-particle optics (8 atoms, 108 k-points, 1 k-point for the optics, 16 empty bands): 15 s on 4 vCPUs (AMD EPYC).", "Together these used 11 vCPU-minutes."]}}